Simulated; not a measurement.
{"formula": "RuGa", "space_group": "Pm-3m", "property": "shifts of the vibrations at Γ with pressure", "method": {"name": "harmonic modes at Γ, from force constants by perturbation theory in r²SCAN, in cells with 2% less and more volume, with the shape and atoms relaxed", "program": "The DFT code, with our own scripts for the modes and their slopes", "known_error": "In our only test on a metal, Sb, the slope was nearly twice the measured one, while in 14 insulators without moments, half of 62 measured slopes, all under 10 cm⁻¹ per GPa, were met within 0.4."}, "notes": ["A Grüneisen parameter is −d ln ν/d ln V, and a slope is that times the frequency over the bulk modulus, both at zero pressure and 0 K.", "In our tests on 20 non-magnetic metals in r²SCAN, 1.5 times the k-points along each axis changed the highest line's Grüneisen parameter by 3% or less in 18, and by 10 and 14% in the other two.", "In our tests, two codes' Grüneisen parameters differed by up to 0.15 for lines above 170 cm⁻¹, and mostly by up to 0.4 for those from 90 to 150, and none under 90 was compared.", "The k-points can move a metal's low modes far: in our tests a denser mesh raised one by half in one metal, and made a large imaginary one real in another."], "caution": "Some of these results are doubtful; see the notes after them.", "values": {"highest_mode_slope_cm-1_per_GPa": 2.4, "highest_mode_gruneisen_parameter": 2.46, "least_gruneisen_parameter_of_modes_from_50_cm-1": 2.46, "modes": [{"frequency_cm-1": 220, "symmetry": "T1u", "allowed_in": "infrared", "gruneisen_parameter": 2.46, "slope_cm-1_per_GPa": 2.4, "kinetic_energy_and_motion": "Ga 59%, Ru 41%"}], "bulk_modulus_GPa": 226}, "structure": {"cell": {"a": 2.998}, "sites": [["Ru", "1a", 0, 0, 0], ["Ga", "1b", 0.5, 0.5, 0.5]], "relaxed_in": "r²SCAN", "starting_structure": "a measured one from the Crystallography Open Database"}, "ground_state": {"method": "r²SCAN", "program": "dft", "energy_above_hull_meV_per_atom": 5, "magnetic_order": "none"}, "notes_on_the_results": {"notes": ["If it's really a metal, free electrons largely hide the infrared lines.", "A separate calculation of its harmonic spectrum, by frozen waves, found no imaginary mode at its own wavevectors.", "The remaining notes are on the crystal's structure and ground state.", "Learned potentials relaxed some other structures of this formula and put them higher, and DFT didn't calculate them, so one may still be lower."]}, "run_times": {"this_property": ["r²SCAN relaxation in a fixed cell, 3 runs (2 atoms, 8,788 k-points, 1 step): 8 to 9 s each on 4 vCPUs (AMD EPYC), summing to 26 s.", "r²SCAN DFPT Γ-point phonons with their ground state, 3 runs (2 atoms, 8,788 k-points): 29 to 30 s each on 16 vCPUs (AMD EPYC), summing to 88 s.", "Together these used 25 vCPU-minutes."]}}